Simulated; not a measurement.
{"formula": "Ba3EuBr4F4", "space_group": "P4mm", "property": "refractive index and optical absorption", "method": {"name": "r²SCAN+rVV10 by independent particles, moved to HSE06's gap, without excitons, local fields, phonons or spin–orbit coupling", "program": "dft", "known_error": "We have no test on magnets, and in our tests on 54 other crystals with direct gaps over 1.2 eV, it missed the refractive index measured below the gap by 3% on average."}, "notes": ["The onsets share the error of HSE06's gap. In our tests on three rock-salt chalcogenides of divalent europium, HSE06's gap was 1 to 1.5 eV narrower than the measured one, and we have no test on its other compounds.", "The remaining notes are on the crystal's structure and ground state.", "r²SCAN can make the volume of a compound of divalent Eu 5% too small.", "r²SCAN puts europium's filled 4f states too high, so the real gap may be much wider than r²SCAN's.", "r²SCAN+rVV10 can choose the wrong magnetic order, or give one to a crystal that really has none."], "caution": "Some of these results are doubtful; see the notes after them.", "structure": {"cell": {"a": 4.42, "c": 14.713}, "sites": [["Ba", "1a", 0, 0, 0], ["Ba", "1a", 0, 0, 0.4862], ["Ba", "1b", 0.5, 0.5, 0.6841], ["Eu", "1b", 0.5, 0.5, 0.1842], ["Br", "1a", 0, 0, 0.2584], ["Br", "1a", 0, 0, 0.7667], ["Br", "1b", 0.5, 0.5, 0.4034], ["Br", "1b", 0.5, 0.5, 0.9187], ["F", "2c", 0.5, 0, 0.0978], ["F", "2c", 0.5, 0, 0.5855]], "relaxed_in": "r²SCAN+rVV10", "starting_structure": "a calculated one, made by putting other elements into a structure from the Materials Project or the Crystallography Open Database and relaxing it with the learned potential PET-OMat"}, "values": {"refractive_index_at_long_wavelengths": 1.74, "electronic_permittivity": 3.01, "refractive_index_at_589_nm": 1.76, "refractive_index_at_589_nm_by_polarisation": {"across c": 1.76, "along c": 1.75}, "birefringence_at_long_wavelengths": 0.014, "birefringence_at_589_nm": 0.015, "abbe_number": 48, "onset_of_direct_absorption_at_1_per_μm_eV": 4.39, "onset_above_band_gap_eV": 1.1, "onset_of_direct_absorption_at_10_per_μm_eV": 8.43, "direct_absorption_at_589_nm_per_μm": 0, "efficiency_of_an_ideal_solar_cell_0.5_μm_thick_by_direct_absorption_percent": 0.3}, "ground_state": {"method": "r²SCAN+rVV10", "program": "dft", "energy_above_hull_meV_per_atom": 12, "magnetic_order": "ferromagnetic", "kind_of_order_is_decided_in_this_method": false}, "notes_on_the_results": {"notes": ["Every transition is moved up by 2.14 eV, which makes the least direct gap 3.32 eV, as in HSE06. The band gap in HSE06 is 3.30 eV, and without phonons nothing is absorbed between the two.", "The transition across r²SCAN+rVV10's least direct gap, at Γ, is weak: its Kane energy 2|p|²/m is 0.02 eV, as a mean over polarisations (0.02 across c and 0.00 along c). That is summed over the 2 transitions within about 0.03 eV of the lowest. No transition at that point up to 3.0 eV higher has a mean Kane energy of 1 eV.", "Direct absorption that is under 1 per μm, but can still matter in a thick piece, begins at the least direct gap of 3.32 eV.", "The polarisations' onsets lie close together: their spread, from where one reaches 1 per μm to where all do, is 0.07 eV.", "Up to 10 eV, the mean ε₂, smoothed by 0.1 eV, has peaks of 0.47 at 4.8 eV and 8.1 at 9.6 eV.", "The shift exceeds the gap that it corrects, so the strength of the absorption near the edge is uncertain. Where that absorption is strong, the index is uncertain too, even at long wavelengths. In a magnet one shift for all transitions is crude, and those within an ion's own shell, which colour many such crystals, are missing. r²SCAN+rVV10 misplaces the f levels of Eu, so the transitions from or to them are unreliable.", "The remaining notes are on the crystal's structure and ground state.", "The magnetic order is undecided, since the lowest states are too close to rank with confidence."]}, "run_times": {"this_property": ["HSE06 single point with band energies (12 atoms, 36 k-points, bands at 3 k-points, spin-polarised): 44 s on 16 vCPUs (Intel Xeon).", "r²SCAN+rVV10 single point with independent-particle optics (12 atoms, 144 k-points, 136 bands, k·p interpolation between the k-points, spin-polarised): 1.8 min on 16 vCPUs (Intel Xeon).", "r²SCAN+rVV10 single point with independent-particle optics (12 atoms, 144 k-points, 1 k-point for the optics, 46 empty bands, spin-polarised): 72 s on 16 vCPUs (Intel Xeon).", "Together these used 59 vCPU-minutes."]}}